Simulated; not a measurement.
{"formula": "LaYPd2Ga2", "space_group": "P-3m1", "property": "electric field gradients and quadrupole couplings", "method": {"name": "r²SCAN", "program": "our DFT code", "known_error": "In our tests on 74 crystals, 83 quadrupole couplings of various elements lay typically 10% from the measured ones, and within 25% four times in five, though small ones can be far off."}, "notes": ["The gradients are for atoms at rest. Vzz is the tensor's principal value of largest size. A coupling is the size of eQVzz/h, for the isotope's tabulated quadrupole moment Q (Stone, IAEA, INDC(NDS)-0833, 2021).", "The gradient at Pd is what is left of large parts that cancel. In our repeats of gradients over 0.3 × 10²¹ V/m² that passed our other checks, our DFT code's and VASP's sizes differed by over a quarter at 3 of 36 sites of Pd and 12 of 55 of Pt."], "caution": "Some of these results are doubtful; see the notes after them.", "values": {"sites": {"La": {"Vzz_1e21_V_per_m2": -5.1, "asymmetry": 0.0, "isotope": "139La", "quadrupole_coupling_size_MHz": 25.4, "highest_NQR_line_MHz": 5.44}, "Y": {"Vzz_1e21_V_per_m2": 0.66, "asymmetry": 0.0}, "Pd": {"Vzz_1e21_V_per_m2": 13.8, "asymmetry": 0.0, "isotope": "105Pd", "quadrupole_coupling_size_MHz": 220, "highest_NQR_line_MHz": 66.0}, "Ga": {"Vzz_1e21_V_per_m2": 14.1, "asymmetry": 0.0, "Vzz_axis": "along c", "isotope": "69Ga", "quadrupole_coupling_size_MHz": 58.2, "highest_NQR_line_MHz": 29.1}}}, "structure": {"cell": {"a": 4.497, "c": 7.313}, "sites": [["La", "1a", 0, 0, 0], ["Y", "1b", 0, 0, 0.5], ["Pd", "2d", "1/3", "2/3", 0.2807], ["Ga", "2d", "1/3", "2/3", 0.7205]], "relaxed_in": "r²SCAN", "starting_structure": "a calculated one from the Alexandria database"}, "ground_state": {"method": "r²SCAN", "program": "our DFT code", "energy_above_hull_meV_per_atom": 32, "magnetic_order": "none"}, "notes_on_the_results": {"notes": ["By Löwdin's projections, Ga's p orbital along the axis of Vzz holds 0.63 electrons, and the two across it 0.89 each on average. These counts move charge from anions to cations, so they compare only between sites with like neighbours, and to about 0.03 electron. In our tests such counts followed large changes of a gradient, but not always those of about 10%.", "At La, Y and Pd, a coarser mesh of k-points may change the gradient by up to a quarter, or by 0.04 × 10²¹ V/m² where it is small."]}, "run_times": {"this_property": ["Our DFT code, r²SCAN single point with electric field gradients (6 atoms, 3,564 k-points): 14 s on 16 vCPUs (AMD EPYC).", "Our DFT code, r²SCAN single point with electric field gradients (6 atoms, 1,728 k-points): 25 s on 4 vCPUs (AMD EPYC).", "Our DFT code, r²SCAN single point (6 atoms, 847 k-points): 19 s on 4 vCPUs (AMD EPYC).", "Together these used 6.7 vCPU-minutes."]}}